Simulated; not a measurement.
{"formula": "Ta5Cr4Fe", "space_group": "P4/mmm", "property": "orbital make-up of the electronic states", "method": {"name": "r²SCAN, with Löwdin's projections of the states", "program": "our DFT code", "known_error": "In our tests on 61 crystals, our DFT code and VASP agreed within 0.05 eV on a centre and 1 point on a share nine times in ten, but another choice of orbitals often changes a share by 10 to 60% of itself, and typically moves a centre by 0.1 eV, or by 0.3 for an early metal's d and 0.7 for a metal's p."}, "notes": ["Our DFT code projects the states on free atoms' orbitals, made orthogonal by Löwdin's method, and our own script averages over energy, so counts and shares are approximate.", "A shell's centre is the mean energy of the middle 80% of its filled states, over all its element's atoms, and its marks are the means around their 10% and 90% points. Its count includes its share of the bonds, so a formally empty shell has one too.", "Energies are from the Fermi level, and states are counted down to −12 eV, or −17 for Ta 5d and Cr 3d. A shell may have gaps between its marks, so its centre is a mean and needn't be a level. Weight in a distant band can pull a mark far out, and the centre too.", "Densities of states are of both spins, and are converged to about 5%, except beside narrow peaks and in dips. Those at the Fermi level are averaged over about 0.1 eV, so beside a steep edge they take in its tail.", "The rest of the states lies in shells that aren't named, such as most elements' outer s, or in no orbital, as between the atoms. Most metals' empty p shells aren't projected on, so their neighbours' counts and shares take in part of that weight.", "These states are calculated without spin–orbit coupling, which would split Ta 5d.", "The remaining notes are on the crystal's structure and ground state.", "r²SCAN puts the magnetic metals Cr, Fe and Co too low in energy beside many of their compounds, so one that has been made can seem unstable, most of all where that element is among its competing phases.", "r²SCAN can give a metal moments that are too large, or that the real one lacks, and can choose the wrong order."], "caution": "The crystal's structure or ground state is in some doubt; see the notes after the results.", "structure": {"cell": {"a": 3.081, "c": 15.47}, "sites": [["Ta", "1a", 0, 0, 0], ["Ta", "2g", 0, 0, 0.2022], ["Ta", "2g", 0, 0, 0.4015], ["Cr", "2h", 0.5, 0.5, 0.1013], ["Cr", "2h", 0.5, 0.5, 0.3021], ["Fe", "1d", 0.5, 0.5, 0.5]], "relaxed_in": "r²SCAN", "starting_structure": "a calculated one from the Alexandria database"}, "values": {"filled_shells": {"Ta 5d": {"electrons_per_atom": 4.0, "centre_eV": -2.35, "lower_mark_eV": -4.2, "upper_mark_eV": -0.7}, "Cr 3d": {"electrons_per_atom": 5.2, "centre_eV": -1.61, "lower_mark_eV": -3.5, "upper_mark_eV": -0.4}, "Fe 3d": {"electrons_per_atom": 6.9, "centre_eV": -2.06, "lower_mark_eV": -3.8, "upper_mark_eV": -0.8}}, "states_at_the_fermi_level_per_eV_per_atom": 0.64, "mean_states_per_eV_per_atom_in_ranges_from_the_fermi_level": {"−1.5 to 0 eV": 1.37, "−0.3 to 0 eV": 0.75, "0 to 0.3 eV": 0.58, "0 to 1.5 eV": 0.53}, "shares_at_the_fermi_level_percent": {"Cr 3d": 50, "Ta 5d": 28, "Fe 3d": 5, "the rest": 17}, "states_at_the_fermi_level_per_eV_per_atom_of_its_element": {"Ta 5d": 0.36, "Cr 3d": 0.79, "Fe 3d": 0.35}}, "ground_state": {"method": "r²SCAN", "program": "our DFT code", "energy_above_hull_meV_per_atom": 66, "magnetic_order": "antiferromagnetic", "kind_of_order_is_decided_in_this_method": false}, "notes_on_the_results": {"notes": ["Within 1.5 eV of the Fermi level the density of states, per eV and atom and averaged over about 0.1 eV, is highest (1.82) at −1.00 eV. It stays above half of that from −2.58 to −0.28 eV, which reaches beyond those 1.5 eV. Within 1.5 eV of the Fermi level it is lowest (0.35) at +1.10 eV.", "The remaining notes are on the crystal's structure and ground state.", "The magnetic order is undecided, since the lowest states are too close to rank with confidence."]}, "run_times": {"this_property": ["Our DFT code, r²SCAN single point with density of states (20 atoms, 432 k-points, 1,323-point k-mesh for the density of states, spin-polarised): 72 s on 16 vCPUs (AMD EPYC)."]}}